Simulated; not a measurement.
{"formula": "Sc4SnSbN2", "space_group": "P-6m2", "property": "Mössbauer parameters", "of": {"nucleus": "119Sn"}, "method": {"name": "r²SCAN", "program": "dft", "known_error": "In our tests its isomer shifts missed 27 measured ones by 0.12 mm/s on average, and its splittings were typically a quarter off, and too large for tin(II)."}, "notes": ["The parameters are for atoms at rest. Velocities are for the γ ray of 23.87 keV. The splitting has the sign of eQVzz, for the excited level's tabulated quadrupole moment Q of −132 mb (Stone, IAEA, INDC(NDS)-0833, 2021).", "The isomer shift is against CaSnO₃ or SnO₂, from the density at the nucleus by a straight line that is fitted to the measured shifts of 27 sites. How well it ranks similar crystals hasn't been tested.", "Spin–orbit coupling is left out, which can move the gradients at and beside Sn and Sb. In our tests it moved some heavy elements' by next to nothing, and Bi's in Bi₂Se₃ by over half."], "structure": {"cell": {"a": 3.318, "c": 14.183}, "sites": [["Sc", "2g", 0, 0, 0.3352], ["Sc", "2h", "1/3", "2/3", 0.1698], ["Sn", "1a", 0, 0, 0], ["Sb", "1d", "1/3", "2/3", 0.5], ["N", "2i", "2/3", "1/3", 0.2533]], "relaxed_in": "r²SCAN", "starting_structure": "a calculated one from the Open Quantum Materials Database"}, "values": {"sites": {"Sn": {"isomer_shift_mm_per_s": 2.13, "quadrupole_splitting_mm_per_s": 2.78, "Vzz_1e21_V_per_m2": -33.6, "asymmetry": 0, "Vzz_axis": "along c"}}}, "ground_state": {"method": "r²SCAN", "program": "dft", "energy_above_hull_meV_per_atom": 138, "magnetic_order": "none"}, "notes_on_the_results": {"notes": ["By Löwdin's projections, Sn's valence shell holds 1.49 s and 2.98 p electrons, of which the p orbital along the axis of Vzz holds 1.32 electrons, and the two across it 0.83 each on average. These counts move charge from anions to cations, so they compare only between sites with like neighbours, and to about 0.03 electron. In our tests such counts followed large changes of a gradient, but not always those of about 10%. In a few test crystals an s electron was worth about +3.6 mm/s of shift, and a p electron −0.4."]}, "run_times": {"this_property": ["r²SCAN single point with electric field gradients (8 atoms, 3,750 k-points): 30 s on 16 vCPUs (Intel Xeon).", "r²SCAN single point with electric field gradients (8 atoms, 1,805 k-points): 35 s on 4 vCPUs (Intel Xeon).", "r²SCAN single point (8 atoms, 900 k-points): 35 s on 4 vCPUs (Intel Xeon).", "Together these used 13 vCPU-minutes."]}}